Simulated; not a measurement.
{"formula": "ZrPdSb", "space_group": "Pnma", "property": "optical response and colour of a metal", "method": {"name": "r²SCAN", "program": "dft", "known_error": "In our tests on 21 metals, its reflectance near 633 nm missed the measured one by 4 percentage points in the median, but by 19 to 28 in copper, TiN and AuAl₂, and in an earlier test by 38 in VN."}, "notes": ["The spectrum is that of independent particles, without local fields or spin–orbit coupling. The free electrons' damping isn't calculated, but taken as 0.1 eV. The transitions between bands are smeared by 0.1 eV, and their lifetimes, which would smooth peaks and dips, are left out.", "A reflectance is a flat surface's at normal incidence, and the colour is that of its mirror reflection in daylight. They and ε are means over polarisations. The film is free-standing and has that mean ε, and the sunlight is AM1.5G. The sphere is far smaller than the wavelength, and a value for a range is a mean over photon energy.", "The lowest plasmon is taken as the first energy at which ε₁ rises through zero with an ε₂ under 2, or under 5 if that zero is sharp. The strongest peak of energy loss can lie far higher. Over 8 eV ε₁ often grazes zero, so the plasmon can be many eV wide, and another zero could have counted. Its energy hasn't been tested against measurement."], "values": {"unscreened_plasma_energy_of_free_electrons_eV": 2.52, "least_unscreened_plasma_energy_over_polarisations_eV": 2.06, "polarisation_of_plasmon_and_onset": "along a", "lowest_plasmon_eV": 17.03, "interband_onset_eV": null, "reflectance_percent": {"450 nm": 47, "550 nm": 47, "633 nm": 47, "650 nm": 47}, "permittivity_at_633_nm": {"ε1": 7.4, "ε2": 18}, "interband_ε2": {"0.5 eV": 43, "0.75 eV": 26, "1 eV": 24, "1.25 eV": 21, "1.5 eV": 20, "2 eV": 18, "3 eV": 16, "5 eV": 8.9}, "colour_CIELAB": {"L*": 74, "a*": 1, "b*": 0, "C*": 1}, "sunlight_absorbed_by_an_opaque_piece_percent": 50, "daylight_through_a_10_nm_film_percent": 25, "width_of_hyperbolic_range_eV": 0.0, "absorption_of_a_small_sphere_in_water_um2_per_um3": {"400 to 700 nm": 13, "700 to 1350 nm": 5.2}, "mean_interband_ε2_from_800_to_2500_nm": 25}, "structure": {"cell": {"a": 6.837, "b": 4.339, "c": 7.974}, "sites": [["Zr", "4c", 0.0169, 0.25, 0.1969], ["Pd", "4c", 0.1646, 0.25, 0.5744], ["Sb", "4c", 0.2666, 0.25, 0.8949]], "relaxed_in": "r²SCAN", "starting_structure": "a measured one from the Crystallography Open Database"}, "ground_state": {"method": "r²SCAN", "program": "dft", "energy_above_hull_meV_per_atom": 29, "magnetic_order": "none"}, "notes_on_the_results": {"notes": ["The free electrons' plasma energy is 2.52 eV (2.9 along a, 2.1 along b and 2.5 along c). The plasmon is given for light polarised along a, where the crystal conducts best. That polarisation's ε₁ first rises through zero at 0.66 eV, but with an ε₂ of 32 that is too damped to count as a plasmon. The lowest zero that is sharp, or has little loss, is the plasmon at 17.03 eV.", "For light polarised along a, the ε₂ of the transitions between bands is already over 1 at 0.3 eV, the lowest energy that is looked at, so no onset is given. A clear window, in which it stays under 1 just above the plasmon, is looked for only where the plasmon lies under 5 eV.", "At 633 nm, depending on the polarisation, it reflects 48% along a, 48% along b and 46% along c, a contrast of 2 points.", "The absorption of a small sphere of it in water has no strong, clear peak between 0.5 and 5 eV, but rises to 50 μm² per μm³ by 5 eV. The sphere's plasmon needs ε₁ near −3.5 and a small ε₂.", "From 3.84 eV to 4.79 eV, ε₁ is negative for one polarisation and positive for another, and that is the widest of several such stretches. But to count as hyperbolic it has to be larger in size than ε₂ in both, and no such range is 0.05 eV wide. Within that stretch it comes nearest at 4.03 eV, where ε is 2.1 + 11i along a, 1.3 + 9.2i along b and −2.2 + 11i along c."]}, "run_times": {"this_property": ["r²SCAN single point with independent-particle optics (12 atoms, 240 k-points, 109 empty bands): 37 min on 16 vCPUs (AMD EPYC)."]}}